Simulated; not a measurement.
{"series": "AlN with 4 X on cation sites, in a cell of 48 formula units, as a film at -1% strain", "what_changes": "the element X", "about": "These values are gathered from the members' own records, and the series may have further members that aren't given here. A pair of members is compared in the methods that have both. The methods disagree on it if two put it in opposite orders, each by more than any stated margin, and it's otherwise too close to tell if one is within that margin. Signs are counted likewise. A percentage is null where the mean size is within the margin. Agreement between methods doesn't show that they're right.", "quantities": [{"quantity": "the wurtzite phase's gap, in eV", "methods_and_checks": ["DFT, from structures that the learned potential PET-MAD proposed. Each semilocal functional has its own relaxations, and any other method is a single point on those of r²SCAN+rVV10. A film is a bulk cell, strained from its own composition's stress-free wurtzite phase. The gap counts a defect's level. The nearest checks against measurements follow. The HSE06 gap, against AlScN, AlBN, AlYN and ZnMgO films: 12% off on 13 values (mark 10%); the changes are 39% off; 7 of 8 go the right way. This missed our marks."], "members": [{"member": "Sc", "r²SCAN+rVV10": 4.84, "r²SCAN": 4.85, "PBEsol": 4.21, "LDA": 4.26, "HSE06": 5.69}, {"member": "B", "r²SCAN+rVV10": 5.13, "r²SCAN": 5.14, "PBEsol": 4.35, "LDA": 4.64, "HSE06": 5.88}, {"member": "Y", "r²SCAN+rVV10": 4.25, "r²SCAN": 4.27, "PBEsol": 3.56, "LDA": 3.78, "HSE06": 5.03}, {"member": "Gd", "r²SCAN+rVV10": 4.13, "r²SCAN": 4.15, "PBEsol": 3.45, "LDA": 3.66, "HSE06": 4.9}, {"member": "La", "r²SCAN+rVV10": 3.42, "r²SCAN": 3.44, "PBEsol": 2.79, "LDA": 2.92, "HSE06": 4.26}, {"member": "Lu", "r²SCAN+rVV10": 4.5, "r²SCAN": 4.51, "PBEsol": 3.79, "LDA": 4.05, "HSE06": 5.27}, {"member": "In", "r²SCAN+rVV10": 4.15, "r²SCAN": 4.16, "PBEsol": 3.5, "LDA": 3.74, "HSE06": 4.94}], "agreement": {"margin": 0.03, "all methods": {"on_each_member's_sign": {"agree": 7, "disagree": 0}, "on_each_pair's_order": {"agree": 20, "disagree": 0, "too_close_to_tell": 1}}, "r²SCAN against r²SCAN+rVV10": {"on_each_member's_sign": {"agree": 7, "disagree": 0}, "on_each_pair's_order": {"agree": 20, "disagree": 0, "too_close_to_tell": 1}, "mean_difference": 0.0143, "mean_absolute_difference_as_percent_of_the_mean_size": 0.3, "mean_absolute_difference_in_changes_between_members_as_percent_of_their_mean_size": 0.9}, "PBEsol against r²SCAN+rVV10": {"on_each_member's_sign": {"agree": 7, "disagree": 0}, "on_each_pair's_order": {"agree": 20, "disagree": 0, "too_close_to_tell": 1}, "mean_difference": -0.681, "mean_absolute_difference_as_percent_of_the_mean_size": 15.7, "mean_absolute_difference_in_changes_between_members_as_percent_of_their_mean_size": 9.4}, "LDA against r²SCAN+rVV10": {"on_each_member's_sign": {"agree": 7, "disagree": 0}, "on_each_pair's_order": {"agree": 20, "disagree": 0, "too_close_to_tell": 1}, "mean_difference": -0.481, "mean_absolute_difference_as_percent_of_the_mean_size": 11.1, "mean_absolute_difference_in_changes_between_members_as_percent_of_their_mean_size": 9.1}, "HSE06 against r²SCAN+rVV10": {"on_each_member's_sign": {"agree": 7, "disagree": 0}, "on_each_pair's_order": {"agree": 20, "disagree": 0, "too_close_to_tell": 1}, "mean_difference": 0.793, "mean_absolute_difference_as_percent_of_the_mean_size": 18.2, "mean_absolute_difference_in_changes_between_members_as_percent_of_their_mean_size": 6.7}}}, {"quantity": "the barrier to uniform reversal by the layered hexagonal structure, in meV per formula unit", "methods_and_checks": ["DFT, from structures that the learned potential PET-MAD proposed. Each semilocal functional has its own relaxations, and any other method is a single point on those of r²SCAN+rVV10. A film is a bulk cell, strained from its own composition's stress-free wurtzite phase. A barrier is its top over the starting state, so it leaves out the larger climb from any lower structure on the way. Barriers have no measured values. The nearest checks against measurements follow, for r²SCAN+rVV10. The steepest slope of a uniform reversal's energy against its polarisation, in stress-free cells, against alloy films' coercive fields: 4.0 times as large on 9 values (mark 50%). This missed our marks. In clamped AlScN it's 6 times. Films switch by nuclei and moving walls. That slope's relative changes, against those of coercive fields: the changes are 39% off; 12 of 14 go the right way. This met our marks."], "members": [{"member": "Sc", "r²SCAN+rVV10": 460.4, "r²SCAN": 465.0, "PBEsol": 418.0, "LDA": 426.0, "HSE06": 455.9}, {"member": "B", "r²SCAN+rVV10": 462.1, "r²SCAN": 459.7, "PBEsol": 435.7, "LDA": 451.2, "HSE06": 456.5}, {"member": "Y", "r²SCAN+rVV10": 484.7, "r²SCAN": 486.8, "PBEsol": 442.2, "LDA": 454.1, "HSE06": 476.9}, {"member": "Gd", "r²SCAN+rVV10": 500.6, "r²SCAN": 501.8, "PBEsol": 459.1, "LDA": 472.1, "HSE06": 494.9}, {"member": "La", "r²SCAN+rVV10": 504.2, "r²SCAN": 497.9, "PBEsol": 473.0, "LDA": 488.3, "HSE06": 498.7}, {"member": "Lu", "r²SCAN+rVV10": 481.6, "r²SCAN": 485.0, "PBEsol": 440.1, "LDA": 450.8, "HSE06": 481.3}, {"member": "In", "r²SCAN+rVV10": 554.3, "r²SCAN": 555.5, "PBEsol": 516.1, "LDA": 532.4, "HSE06": 548.3}], "agreement": {"margin": 2.0, "all methods": {"on_each_member's_sign": {"agree": 7, "disagree": 0}, "on_each_pair's_order": {"agree": 17, "disagree": 3, "too_close_to_tell": 1}}, "r²SCAN against r²SCAN+rVV10": {"on_each_member's_sign": {"agree": 7, "disagree": 0}, "on_each_pair's_order": {"agree": 18, "disagree": 1, "too_close_to_tell": 2}, "mean_difference": 0.543, "mean_absolute_difference_as_percent_of_the_mean_size": 0.6, "mean_absolute_difference_in_changes_between_members_as_percent_of_their_mean_size": 11.7}, "PBEsol against r²SCAN+rVV10": {"on_each_member's_sign": {"agree": 7, "disagree": 0}, "on_each_pair's_order": {"agree": 20, "disagree": 0, "too_close_to_tell": 1}, "mean_difference": -37.7, "mean_absolute_difference_as_percent_of_the_mean_size": 7.6, "mean_absolute_difference_in_changes_between_members_as_percent_of_their_mean_size": 19.2}, "LDA against r²SCAN+rVV10": {"on_each_member's_sign": {"agree": 7, "disagree": 0}, "on_each_pair's_order": {"agree": 19, "disagree": 0, "too_close_to_tell": 2}, "mean_difference": -24.7, "mean_absolute_difference_as_percent_of_the_mean_size": 5.0, "mean_absolute_difference_in_changes_between_members_as_percent_of_their_mean_size": 28.3}, "HSE06 against r²SCAN+rVV10": {"on_each_member's_sign": {"agree": 7, "disagree": 0}, "on_each_pair's_order": {"agree": 19, "disagree": 1, "too_close_to_tell": 1}, "mean_difference": -5.06, "mean_absolute_difference_as_percent_of_the_mean_size": 1.0, "mean_absolute_difference_in_changes_between_members_as_percent_of_their_mean_size": 6.7}}}, {"quantity": "the barrier on the lowest free path found, in meV per formula unit", "methods_and_checks": ["DFT, from structures that the learned potential PET-MAD proposed. Each semilocal functional has its own relaxations, and any other method is a single point on those of r²SCAN+rVV10. A film is a bulk cell, strained from its own composition's stress-free wurtzite phase. A barrier is its top over the starting state, so it leaves out the larger climb from any lower structure on the way. On a free path the rows of atoms needn't reverse in step, so its barrier depends on the cell's size. The main method is r²SCAN+rVV10. The other methods have only the saddle that is highest in the main one. Barriers have no measured values. The nearest checks against measurements follow, for r²SCAN+rVV10. The steepest slope of a uniform reversal's energy against its polarisation, in stress-free cells, against alloy films' coercive fields: 4.0 times as large on 9 values (mark 50%). This missed our marks. In clamped AlScN it's 6 times. Films switch by nuclei and moving walls. That slope's relative changes, against those of coercive fields: the changes are 39% off; 12 of 14 go the right way. This met our marks."], "members": [{"member": "Sc", "r²SCAN+rVV10": 85.9, "r²SCAN": 81.9, "PBEsol": 84.5, "LDA": 88.0, "HSE06": 82.6}, {"member": "B", "r²SCAN+rVV10": 89.3, "r²SCAN": 85.2, "PBEsol": 87.3, "LDA": 91.1, "HSE06": 85.7}, {"member": "Y", "r²SCAN+rVV10": 73.8, "r²SCAN": 69.5, "PBEsol": 73.9, "LDA": 77.2, "HSE06": 70.4}, {"member": "Gd", "r²SCAN+rVV10": 72.0, "r²SCAN": 67.5, "PBEsol": 72.3, "LDA": 75.7, "HSE06": 67.9}, {"member": "La", "r²SCAN+rVV10": 54.5, "r²SCAN": 49.4, "PBEsol": 57.2, "LDA": 60.0, "HSE06": 50.5}, {"member": "Lu", "r²SCAN+rVV10": 80.8, "r²SCAN": 76.3, "PBEsol": 79.7, "LDA": 83.6, "HSE06": 76.0}, {"member": "In", "r²SCAN+rVV10": 97.5, "r²SCAN": 92.9, "PBEsol": 95.7, "LDA": 99.8, "HSE06": 93.2}], "agreement": {"margin": 2.0, "all methods": {"on_each_member's_sign": {"agree": 7, "disagree": 0}, "on_each_pair's_order": {"agree": 20, "disagree": 0, "too_close_to_tell": 1}}, "r²SCAN against r²SCAN+rVV10": {"on_each_member's_sign": {"agree": 7, "disagree": 0}, "on_each_pair's_order": {"agree": 20, "disagree": 0, "too_close_to_tell": 1}, "mean_difference": -4.44, "mean_absolute_difference_as_percent_of_the_mean_size": 5.6, "mean_absolute_difference_in_changes_between_members_as_percent_of_their_mean_size": 2.6}, "PBEsol against r²SCAN+rVV10": {"on_each_member's_sign": {"agree": 7, "disagree": 0}, "on_each_pair's_order": {"agree": 20, "disagree": 0, "too_close_to_tell": 1}, "mean_difference": -0.457, "mean_absolute_difference_as_percent_of_the_mean_size": 1.7, "mean_absolute_difference_in_changes_between_members_as_percent_of_their_mean_size": 11.3}, "LDA against r²SCAN+rVV10": {"on_each_member's_sign": {"agree": 7, "disagree": 0}, "on_each_pair's_order": {"agree": 20, "disagree": 0, "too_close_to_tell": 1}, "mean_difference": 3.09, "mean_absolute_difference_as_percent_of_the_mean_size": 3.9, "mean_absolute_difference_in_changes_between_members_as_percent_of_their_mean_size": 8.8}, "HSE06 against r²SCAN+rVV10": {"on_each_member's_sign": {"agree": 7, "disagree": 0}, "on_each_pair's_order": {"agree": 20, "disagree": 0, "too_close_to_tell": 1}, "mean_difference": -3.93, "mean_absolute_difference_as_percent_of_the_mean_size": 5.0, "mean_absolute_difference_in_changes_between_members_as_percent_of_their_mean_size": 3.9}}}, {"quantity": "the polarisation that reverses by the layered hexagonal structure, in μC/cm²", "methods_and_checks": ["DFT, from structures that the learned potential PET-MAD proposed. Each semilocal functional has its own relaxations, and any other method is a single point on those of r²SCAN+rVV10. A film is a bulk cell, strained from its own composition's stress-free wurtzite phase. The nearest checks against measurements follow, for r²SCAN+rVV10. The polarisation, against the remanent one of AlScN, AlBN, AlYN, AlGdN, GaScN and ZnMgO films: 7% off on 15 values (mark 10%); the changes are 37% off; 6 of 6 go the right way. This met our marks."], "members": [{"member": "Sc", "r²SCAN+rVV10": 134.5, "r²SCAN": 134.3, "PBEsol": 133.5, "LDA": 135.6}, {"member": "B", "r²SCAN+rVV10": 143.5, "r²SCAN": 143.2, "PBEsol": 142.6, "LDA": 145.0}, {"member": "Y", "r²SCAN+rVV10": 132.0, "r²SCAN": 131.7, "PBEsol": 131.0, "LDA": 133.1}, {"member": "Gd", "r²SCAN+rVV10": 132.3, "r²SCAN": 132.0, "PBEsol": 131.3, "LDA": 133.5}, {"member": "La", "r²SCAN+rVV10": 132.0, "r²SCAN": 131.6, "PBEsol": 131.1, "LDA": 133.3}, {"member": "Lu", "r²SCAN+rVV10": 133.2, "r²SCAN": 133.0, "PBEsol": 132.3, "LDA": 134.5}, {"member": "In", "r²SCAN+rVV10": 137.3, "r²SCAN": 136.9, "PBEsol": 136.5, "LDA": 138.9}], "agreement": {"margin": 0.3, "all methods": {"on_each_member's_sign": {"agree": 7, "disagree": 0}, "on_each_pair's_order": {"agree": 18, "disagree": 0, "too_close_to_tell": 3}}, "r²SCAN against r²SCAN+rVV10": {"on_each_member's_sign": {"agree": 7, "disagree": 0}, "on_each_pair's_order": {"agree": 18, "disagree": 0, "too_close_to_tell": 3}, "mean_difference": -0.3, "mean_absolute_difference_as_percent_of_the_mean_size": 0.2, "mean_absolute_difference_in_changes_between_members_as_percent_of_their_mean_size": 2.1}, "PBEsol against r²SCAN+rVV10": {"on_each_member's_sign": {"agree": 7, "disagree": 0}, "on_each_pair's_order": {"agree": 18, "disagree": 0, "too_close_to_tell": 3}, "mean_difference": -0.929, "mean_absolute_difference_as_percent_of_the_mean_size": 0.7, "mean_absolute_difference_in_changes_between_members_as_percent_of_their_mean_size": 1.9}, "LDA against r²SCAN+rVV10": {"on_each_member's_sign": {"agree": 7, "disagree": 0}, "on_each_pair's_order": {"agree": 18, "disagree": 0, "too_close_to_tell": 3}, "mean_difference": 1.3, "mean_absolute_difference_as_percent_of_the_mean_size": 1.0, "mean_absolute_difference_in_changes_between_members_as_percent_of_their_mean_size": 5.1}}}]}